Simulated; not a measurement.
{"material": "amorphous InGaZnO₄", "defect": "interstitial Au", "method": "These results are calculated by density functional theory, in the hybrid HSE06 unless a key names another functional. The film is modelled by 6 periodic cells, with no surface, which were chosen from 8 for a low energy and a wide gap. First the learned potential PET-MAD-S 1.6 quenched them from the melt at about 60 K/ps, with springs to keep hot anions from pairing. r²SCAN then aged each by keeping whichever of over 100 local disturbances lowered it, and r²SCAN+rVV10 relaxed it to zero stress. Plain r²SCAN then relaxed its atoms once more. Each site is a random hollow of a cell. The film only relaxes about the defect, and isn't melted or annealed with it, so an impurity that was there during growth may be bonded otherwise. The search can move the defect by a bond or more, and to another place at each charge. Our plane-wave PAW DFT code relaxed each charge at fixed volume and spin, first in r²SCAN (500 eV) from distorted starts and from the neighbouring charges' structures, and then in HSE06 (450 eV) from the best of those, at the k-point (¼, ¼, ¼), with Γ too for the band edges. Spin–orbit coupling and zero-point motion are left out. Charged cells have Kumagai and Oba's correction, and vertical levels that of Gake et al., both in our own code, with the film's dielectric constants from perturbation theory in r²SCAN, at Γ in one to three of its cells.", "known_error": "In our tests, mostly on vacancies, H and main-group guests in oxides and nitrides, a site's thermodynamic level in HSE06 moved by 0.05 eV in VASP at the same structures (root mean square), by 0.2 in a cell four times as large, and by 0.2 with 60% more starts, which moved a mean of six sites by 0.1. Most hardly moved, and a few by 1 eV or more. Those starts moved HSE06's vertical levels by 0.4 eV, and formation energies in both HSE06 and r²SCAN by 0.2, apart from two sites in Si₃N₄. Where we compared them, HSE06's gaps of such cells lay from about 1.5 eV under measured ones (SiO₂ and AlN) to about 1 over (Nb₂O₅), so whether a level near an edge is in a real film's gap isn't settled.", "check_against_measurements": "In HSE06, eleven vertical levels in amorphous oxides were 0.9 eV from measured absorption, photoemission and detrapping energies (root mean square), which misses our bar of 0.6, though an absorption also has the attraction that these leave out. The error in a change was 1.2 eV, against 2.1 for predicting none. HSE06's thermodynamic levels in two silicate glasses failed against redox potentials in melts: under 80% of pairs were in order, and changes were worse than predicting none. A melt compensates each charge and these cells don't, and the errors follow the defect's charge, by about 1 eV for each unit.", "definitions": "A level is the Fermi level at which two relaxed charges are equal in energy, whatever barrier lies between them. A vertical level keeps the atoms of its first charge, and has no attraction between electron and hole. Each method's edges are its own highest filled and lowest empty levels of the same cell with nothing added. They can be tail states, and they and the film's own traps can lie on the miscoordinated atoms that a fast quench leaves. U is the level at which a charge gains an electron less that at which it loses one. It is given only at sites where every carrier is on or beside the defect, and the spin on the Au changes in both steps with no bond between anions made or broken, so its mean needn't be the difference of the mean levels. A carrier counts as spread if under about half of it lies in a sphere of 15 atoms' volume. So small a cell can't hold a shallow, hydrogen-like state. A state with no unpaired electron is spin-restricted. Each method has its own state of each charge, which is the lowest that it found, except that one with a spread carrier has to be 0.7 eV lower to count, and one with a carrier trapped elsewhere 0.5 eV. Charges that weren't tried can be lower, as the film itself can trap further carriers. A bond is any contact within 0.45 Å of the covalent radii's sum that no third atom bridges at over 80°. Formation energies have the Fermi level at the method's own valence edge, and exchange atoms with fcc Au. They leave out what the glass itself gained, where undoing the defect shows a gain. If the Au held all the change, its formal valence would be the charge. An atom's spin or share is that in its Voronoi cell.", "charges_tried": ["+3", "+2", "+1", "0", "−1"], "site": "6 of 6", "place_angstrom": [9.13, 4.53, 2.63], "the_host_cells_atoms_by_number_of_bonds_in_r2scan": {"Ga": {"4": 10, "5": 4, "6": 1}, "In": {"5": 8, "6": 7}, "O": {"3": 29, "4": 31}, "Zn": {"3": 1, "4": 10, "5": 4}}, "structure_before_relaxing_made_from_the_r2scan_host": {"lattice_angstrom": [[10.852, 0.009, 0.116], [0.005, 11.096, 0.023], [0.115, 0.02, 10.898]], "positions_angstrom": {"Ga1": [1.98, 8.16, 0.97], "Ga2": [5.51, 4.21, 3.62], "Ga3": [10.78, 1.68, 2.45], "Ga4": [3.16, 4.22, 8.77], "Ga5": [2.85, 0.72, 4.8], "Ga6": [7.01, 8.14, 6.9], "Ga7": [9.15, 3.21, 10.74], "Ga8": [-0.01, 5.17, 2.72], "Ga9": [3.76, 7.09, 9.47], "Ga10": [5.55, 5.18, 7.57], "Ga11": [4.86, 7.73, 2.02], "Ga12": [4.9, 6.99, 5.09], "Ga13": [1.64, 10.48, 9.37], "Ga14": [3.97, 1.52, 7.95], "Ga15": [0.06, 2.41, 5.04], "In16": [0.74, 5.44, 10.12], "In17": [9.33, 0.13, 10.84], "In18": [3.83, 9.48, 6.91], "In19": [6.89, 8.58, 10.39], "In20": [1.81, 6.89, 6.87], "In21": [9.7, 8.4, 8.48], "In22": [9.42, 7.43, 0.89], "In23": [0.25, 2.29, 8.01], "In24": [10.63, 9.72, 3.07], "In25": [7.03, 9.74, 2.78], "In26": [8.84, 0.07, 5.67], "In27": [7.78, 1.88, 2.81], "In28": [2.65, 11.22, 1.82], "In29": [6.36, 1.34, 10.68], "In30": [6.59, 5.05, 0.94], "O31": [7.24, 0.03, 4.24], "O32": [2.4, 2.44, 8.46], "O33": [6.36, 2.83, 1.26], "O34": [9.89, 6.07, 4.13], "O35": [5.69, 9.21, 1.35], "O36": [6.45, 10.56, 9.72], "O37": [4.61, 5.48, 9.2], "O38": [4.25, 0.77, 0.54], "O39": [7.52, 0.29, 1.38], "O40": [4.84, 8.38, 10.06], "O41": [3.23, 7.75, 5.34], "O42": [2.32, 6.85, 10.66], "O43": [8.4, 1.73, 9.76], "O44": [2.53, 4.11, 10.57], "O45": [-0.14, 0.96, 6.41], "O46": [4.26, 1.05, 6.19], "O47": [8.71, 8.5, 2.8], "O48": [10.74, 3.49, 9.83], "O49": [7.59, 7.55, 8.59], "O50": [2.96, 8.03, 8.11], "O51": [9.97, 6.67, 9.68], "O52": [7.92, 4.44, 10.33], "O53": [2.38, 10.36, 5.8], "O54": [7.41, 1.24, 6.77], "O55": [4.79, 6.08, 1.21], "O56": [9.07, 9.21, 10.45], "O57": [1.63, 5.49, 5.31], "O58": [1.62, 2.02, 1.53], "O59": [10.26, 9.62, 5.09], "O60": [10.41, 0.04, 1.59], "O61": [4.02, 0.57, 3.37], "O62": [1.85, 5.41, 2.53], "O63": [0.33, 8.14, 1.71], "O64": [2.05, 2.44, 4.96], "O65": [2.31, 9.88, 11.06], "O66": [9.35, 2.55, 1.52], "O67": [4.03, 3.65, 2.54], "O68": [5.84, 9.59, 6.77], "O69": [3.09, 8.12, 2.42], "O70": [3.36, 10.88, 8.65], "O71": [6.24, 2.58, 4.07], "O72": [5.53, 6.85, 6.8], "O73": [7.85, 7.39, 5.49], "O74": [10.42, 3.55, 6.54], "O75": [10.58, 7.14, 6.85], "O76": [5.79, 7.75, 3.66], "O77": [4.19, 3.95, 7.16], "O78": [1.3, 11.23, 3.43], "O79": [8.48, 9.68, 7.24], "O80": [10.24, 5.44, 1.14], "O81": [9.61, 1.44, 4.08], "O82": [7.25, 4.56, 7.67], "O83": [7.41, 6.98, 0.69], "O84": [0.5, 0.83, 9.68], "O85": [4.46, 5.23, 4.71], "O86": [0.61, 9.52, 8.22], "O87": [7.01, 5.08, 3.0], "O88": [1.76, 5.32, 8.25], "O89": [5.48, 2.07, 8.86], "O90": [0.21, 3.41, 3.37], "Zn91": [6.93, 10.81, 7.91], "Zn92": [4.45, 10.25, 10.31], "Zn93": [3.23, 5.01, 1.14], "Zn94": [7.74, 6.73, 3.68], "Zn95": [10.51, 5.32, 5.87], "Zn96": [1.59, 2.38, 10.54], "Zn97": [7.19, 2.69, 8.01], "Zn98": [9.67, 7.8, 5.23], "Zn99": [2.2, 3.36, 3.05], "Zn100": [2.99, 4.13, 5.66], "Zn101": [5.96, 1.13, 5.34], "Zn102": [0.63, 10.22, 6.4], "Zn103": [4.82, 1.91, 2.2], "Zn104": [8.26, 5.74, 8.96], "Zn105": [2.43, 6.71, 3.83], "Au106": [9.13, 4.53, 2.63]}}, "gap_in_hse06_ev": 2.77, "gap_in_r2scan_ev": 1.54, "levels": [{"charges": "+3/+2", "above_valence_edge_in_hse06_ev": 1.34, "below_conduction_edge_in_hse06_ev": 1.43, "above_valence_edge_in_r2scan_ev": 0.4}, {"charges": "+2/+1", "above_valence_edge_in_hse06_ev": 1.07, "below_conduction_edge_in_hse06_ev": 1.7, "above_valence_edge_in_r2scan_ev": 0.33}, {"charges": "+1/0", "above_valence_edge_in_hse06_ev": 3.74, "below_conduction_edge_in_hse06_ev": -0.97, "above_valence_edge_in_r2scan_ev": 2.66, "notes_on_hse06": ["Here it lies above the conduction edge, so charge 0 is at best metastable."]}, {"charges": "0/−1", "above_valence_edge_in_hse06_ev": 2.28, "below_conduction_edge_in_hse06_ev": 0.48, "above_valence_edge_in_r2scan_ev": 1.3, "notes_on_hse06": ["Here neither charge is the lowest anywhere in the gap."]}, {"charges": "+3/+1", "above_valence_edge_in_hse06_ev": 1.2, "below_conduction_edge_in_hse06_ev": 1.56, "above_valence_edge_in_r2scan_ev": 0.37}, {"charges": "+1/−1", "above_valence_edge_in_hse06_ev": 3.01, "below_conduction_edge_in_hse06_ev": -0.24, "above_valence_edge_in_r2scan_ev": 1.98, "notes_on_hse06": ["Here it lies above the conduction edge, so charge −1 is at best metastable."]}], "vertical_levels": [{"from_charge": "+2", "to_charge": "+3", "above_valence_edge_in_hse06_ev": -0.42, "below_conduction_edge_in_hse06_ev": 3.19, "notes_on_hse06": ["Here it lies within the valence band."]}, {"from_charge": "+2", "to_charge": "+1", "above_valence_edge_in_hse06_ev": 2.64, "below_conduction_edge_in_hse06_ev": 0.13}, {"from_charge": "0", "to_charge": "+1", "above_valence_edge_in_hse06_ev": 1.67, "below_conduction_edge_in_hse06_ev": 1.09}, {"from_charge": "0", "to_charge": "−1", "above_valence_edge_in_hse06_ev": 3.31, "below_conduction_edge_in_hse06_ev": -0.54, "notes_on_hse06": ["Here it lies within the conduction band."]}, {"from_charge": "−1", "to_charge": "0", "above_valence_edge_in_hse06_ev": 1.36, "below_conduction_edge_in_hse06_ev": 1.41}], "u_by_charge_in_hse06_ev": {"+2": -0.27, "+1": 2.67, "0": -1.45}, "gained_by_the_glass_itself_in_hse06_ev": 0.15, "states_in_hse06": [{"charge": "+3", "unpaired_electrons": 0, "carriers": "on or beside the defect", "lowest_of_the_charges_tried_at_fermi_levels": "below 1.20 eV", "formation_energy_in_r2scan_ev": -1.44, "correction_included_in_hse06_ev": 1.72, "bonds_of_the_added_Au": "O at 1.93, O at 2.01, O at 2.02, O at 2.03 Å", "other_minima": [{"uncorrected_energy_over_this_in_hse06_ev": 1.4, "unpaired_electrons": 2, "carriers": "some trapped elsewhere in the film"}], "unpaired_electrons_tried_in_either_method": [0, 2], "starts": {"HSE06": 2, "r²SCAN": 19}, "largest_force_ev_per_angstrom": 0.032, "relaxed_positions_of_atoms_that_moved_over_0.15_angstrom": {"Ga1": [1.63, 8.23, 0.94], "Ga2": [5.08, 4.93, 3.1], "Ga3": [11.25, 0.97, 2.43], "Ga5": [3.4, 1.17, 5.07], "Ga7": [9.21, 3.25, 10.94], "Ga8": [-0.35, 4.66, 2.49], "Ga9": [3.73, 7.07, 9.66], "Ga10": [5.61, 5.4, 7.46], "Ga11": [4.52, 7.88, 1.83], "Ga12": [4.62, 7.35, 5.01], "Ga13": [1.74, 10.14, 9.13], "Ga14": [4.15, 1.46, 8.07], "Ga15": [0.16, 2.31, 5.27], "In16": [0.69, 5.22, 9.95], "In17": [9.47, -0.06, 10.56], "In19": [6.92, 8.49, 10.19], "In20": [1.78, 7.14, 6.98], "In21": [9.77, 8.3, 8.35], "In22": [9.24, 7.14, 0.64], "In23": [0.47, 2.02, 8.24], "In24": [10.05, 9.53, 2.9], "In25": [6.38, 10.14, 3.07], "In26": [8.97, -0.13, 5.93], "In27": [8.42, 1.61, 2.96], "In28": [3.16, 10.99, 2.04], "In29": [6.21, 1.47, 10.91], "In30": [6.1, 5.07, 0.13], "O31": [7.52, 0.18, 4.46], "O32": [2.63, 2.41, 8.56], "O33": [5.77, 3.29, 1.1], "O34": [9.42, 6.16, 3.58], "O35": [4.8, 9.73, 1.68], "O36": [6.38, 10.49, 9.94], "O37": [4.84, 5.55, 9.29], "O38": [3.99, 0.89, 0.33], "O39": [6.74, 0.85, 1.95], "O40": [4.85, 8.08, 10.71], "O41": [3.06, 8.17, 5.54], "O42": [2.19, 6.77, 10.74], "O43": [8.35, 1.64, 10.32], "O44": [2.7, 4.12, 10.53], "O45": [-0.07, 0.77, 6.47], "O46": [4.72, 1.53, 6.31], "O47": [8.07, 8.93, 2.47], "O48": [10.71, 3.31, 9.87], "O49": [7.48, 7.43, 8.46], "O50": [3.22, 8.06, 8.27], "O51": [9.94, 6.54, 9.5], "O52": [7.9, 4.25, 10.06], "O53": [2.63, 10.88, 5.95], "O54": [7.73, 1.32, 7.13], "O55": [4.62, 5.91, 1.55], "O56": [9.06, 9.06, 10.3], "O57": [1.64, 5.69, 5.4], "O58": [1.82, 1.9, 1.71], "O59": [10.3, 9.43, 4.96], "O60": [9.72, 0.2, 1.69], "O61": [4.33, 0.64, 3.58], "O62": [1.54, 4.9, 2.56], "O63": [-0.08, 8.11, 1.48], "O65": [2.33, 9.65, 10.82], "O66": [9.53, 3.04, 1.84], "O67": [4.22, 3.4, 3.54], "O68": [5.88, 9.74, 6.93], "O69": [2.72, 7.76, 2.35], "O71": [7.2, 2.88, 4.18], "O72": [5.54, 6.98, 6.55], "O73": [7.81, 7.93, 5.27], "O74": [10.78, 3.35, 6.91], "O75": [10.46, 6.9, 6.79], "O76": [5.47, 8.12, 3.54], "O77": [4.18, 4.29, 7.07], "O78": [1.27, 10.45, 2.66], "O79": [8.48, 9.66, 7.46], "O80": [10.23, 5.33, 0.91], "O81": [10.29, 1.27, 4.0], "O82": [7.25, 4.62, 7.46], "O83": [7.21, 6.84, 0.54], "O84": [0.44, 0.33, 9.48], "O85": [3.99, 5.81, 4.31], "O86": [0.85, 9.14, 7.8], "O87": [6.74, 5.52, 3.45], "O88": [1.89, 5.47, 8.28], "O89": [5.61, 2.09, 8.99], "O90": [-0.66, 3.92, 4.31], "Zn91": [6.92, 10.94, 8.12], "Zn92": [4.4, 10.14, 10.42], "Zn93": [2.76, 5.35, 1.1], "Zn94": [7.41, 7.37, 3.45], "Zn95": [10.77, 5.06, 6.14], "Zn96": [2.8, 2.25, 10.82], "Zn97": [7.32, 2.87, 8.31], "Zn98": [9.65, 7.53, 5.18], "Zn99": [2.37, 3.2, 3.02], "Zn100": [3.11, 4.34, 5.48], "Zn101": [6.54, 1.68, 5.61], "Zn102": [0.91, 10.18, 5.9], "Zn103": [5.47, 2.16, 2.76], "Zn104": [8.37, 5.63, 8.7], "Zn105": [2.15, 6.51, 3.74], "Au106": [8.3, 4.58, 4.09]}}, {"charge": "+2", "unpaired_electrons": 1, "carriers": "on or beside the defect", "formation_energy_in_r2scan_ev": -1.03, "correction_included_in_hse06_ev": 0.97, "bonds_of_the_added_Au": "O at 1.98, O at 2.05, O at 2.18 Å", "atoms_with_most_spin": [{"atom": "Au106", "spin": 0.47}, {"atom": "O87", "spin": 0.34, "from_the_added_atom_angstrom": 2.2, "bonds": "Ga at 1.91, Zn at 1.99, Au at 2.18, In at 2.50 Å"}], "other_minima": [{"uncorrected_energy_over_this_in_hse06_ev": 0.22, "unpaired_electrons": 1}], "unpaired_electrons_tried_in_either_method": [1], "starts": {"HSE06": 2, "r²SCAN": 20}, "largest_force_ev_per_angstrom": 0.037, "relaxed_positions_of_atoms_that_moved_over_0.15_angstrom": {"Ga1": [1.91, 8.14, 0.82], "Ga2": [5.34, 4.48, 3.32], "Ga3": [10.98, 1.05, 2.73], "Ga4": [2.96, 4.01, 8.87], "Ga5": [3.13, 0.98, 4.94], "Ga6": [7.06, 8.11, 6.75], "Ga8": [-0.06, 5.71, 2.83], "Ga9": [3.9, 6.98, 9.68], "Ga10": [5.65, 5.2, 7.76], "Ga12": [4.77, 6.89, 5.18], "Ga15": [0.2, 2.33, 5.52], "In16": [0.62, 5.54, 10.26], "In17": [9.37, 0.22, 10.97], "In19": [6.85, 8.6, 10.12], "In20": [1.85, 6.9, 7.12], "In22": [9.17, 7.46, 0.74], "In23": [0.01, 2.14, 8.38], "In24": [10.7, 9.28, 3.01], "In25": [7.16, 9.93, 2.61], "In27": [7.55, 1.93, 2.44], "In28": [3.34, 10.43, 2.2], "In29": [6.08, 1.23, 10.59], "In30": [6.3, 5.13, 0.48], "O31": [7.39, 0.34, 3.99], "O32": [2.32, 2.34, 8.31], "O33": [6.13, 2.88, 1.06], "O34": [11.05, 7.35, 3.86], "O35": [5.3, 9.53, 1.9], "O36": [6.17, 10.46, 9.51], "O37": [5.13, 5.59, 9.55], "O38": [4.07, 0.65, 0.54], "O39": [7.3, 0.31, 1.04], "O40": [4.81, 8.22, 10.68], "O41": [3.16, 7.78, 5.51], "O42": [2.45, 6.6, 10.86], "O43": [8.76, 1.85, 9.5], "O44": [2.84, 3.77, 10.68], "O45": [-0.14, 0.88, 6.69], "O46": [4.42, 1.45, 6.18], "O47": [8.54, 8.4, 2.68], "O48": [10.89, 3.54, 10.12], "O50": [3.22, 7.93, 8.28], "O52": [8.07, 4.6, 10.37], "O53": [2.54, 10.55, 5.74], "O55": [4.77, 5.9, 1.68], "O56": [8.92, 9.36, 10.32], "O57": [1.71, 5.48, 5.59], "O58": [1.25, 2.28, 1.95], "O60": [9.78, -0.18, 2.05], "O61": [4.15, 0.8, 3.44], "O62": [1.76, 5.35, 2.71], "O63": [0.15, 8.32, 1.06], "O65": [2.42, 9.73, 10.87], "O66": [9.26, 2.28, 1.38], "O67": [3.85, 3.63, 2.62], "O68": [5.82, 9.52, 6.61], "O69": [2.97, 8.21, 2.35], "O71": [6.44, 2.98, 4.01], "O73": [8.01, 7.29, 5.42], "O74": [10.48, 3.5, 6.92], "O76": [5.59, 7.64, 3.74], "O77": [4.14, 4.18, 7.45], "O78": [1.42, 10.74, 2.95], "O80": [10.15, 5.62, 1.27], "O81": [10.07, 1.62, 4.28], "O83": [7.12, 7.13, 0.63], "O84": [0.55, 0.74, 9.98], "O86": [0.72, 9.46, 8.13], "O87": [7.04, 5.21, 2.86], "O88": [1.79, 5.39, 8.55], "O90": [-0.83, 4.76, 4.22], "Zn91": [6.87, 10.78, 7.73], "Zn92": [4.29, 10.11, 10.21], "Zn93": [3.07, 5.01, 1.23], "Zn94": [7.45, 7.0, 3.61], "Zn95": [10.65, 5.24, 6.17], "Zn96": [1.51, 2.37, 10.96], "Zn97": [7.38, 2.62, 8.04], "Zn98": [9.81, 7.86, 5.36], "Zn99": [2.0, 3.48, 3.22], "Zn100": [3.12, 4.16, 5.8], "Zn101": [6.1, 1.41, 5.21], "Zn102": [0.76, 10.26, 6.3], "Zn103": [4.32, 2.04, 1.83], "Zn104": [8.37, 5.73, 8.81], "Zn105": [2.12, 6.87, 4.05], "Au106": [8.22, 3.97, 4.22]}}, {"charge": "+1", "unpaired_electrons": 0, "carriers": "on or beside the defect", "lowest_of_the_charges_tried_at_fermi_levels": "above 1.20 eV", "formation_energy_in_r2scan_ev": -0.7, "correction_included_in_hse06_ev": 0.43, "bonds_of_the_added_Au": "O at 2.00, O at 2.01, In at 2.95 Å", "other_minima": [{"uncorrected_energy_over_this_in_hse06_ev": 0.33, "unpaired_electrons": 0}], "unpaired_electrons_tried_in_either_method": [0, 2], "starts": {"HSE06": 2, "r²SCAN": 20}, "largest_force_ev_per_angstrom": 0.019, "relaxed_positions_of_atoms_that_moved_over_0.15_angstrom": {"Ga1": [2.0, 8.23, 0.71], "Ga3": [10.83, 1.07, 2.59], "Ga4": [3.15, 4.17, 8.92], "Ga5": [3.03, 0.92, 4.89], "Ga8": [0.1, 5.57, 2.82], "Ga12": [4.72, 6.86, 5.17], "Ga15": [0.02, 2.52, 5.23], "In20": [1.78, 6.96, 7.13], "In22": [9.32, 7.36, 0.74], "In23": [0.26, 2.19, 8.19], "In24": [10.76, 9.19, 3.05], "In25": [7.51, 9.94, 2.55], "In27": [7.77, 1.95, 2.66], "In28": [3.02, 10.7, 1.97], "In30": [6.45, 5.05, 0.81], "O31": [7.43, 0.18, 4.08], "O34": [11.04, 7.19, 3.91], "O35": [5.97, 9.19, 1.48], "O36": [6.31, 10.53, 9.57], "O37": [4.7, 5.42, 9.32], "O39": [7.39, 0.43, 1.16], "O40": [4.77, 8.35, 10.36], "O41": [3.12, 7.74, 5.47], "O42": [2.43, 6.71, 10.74], "O44": [2.57, 4.0, 10.71], "O46": [4.36, 1.3, 6.14], "O47": [8.67, 8.22, 2.71], "O48": [10.8, 3.45, 9.98], "O50": [3.11, 8.04, 8.2], "O52": [8.03, 4.47, 10.42], "O53": [2.47, 10.48, 5.68], "O57": [1.68, 5.45, 5.67], "O58": [1.35, 2.09, 1.83], "O60": [9.73, -0.34, 1.99], "O62": [1.92, 5.33, 2.73], "O63": [0.27, 8.26, 1.13], "O64": [1.94, 2.51, 4.88], "O65": [2.38, 9.91, 10.84], "O66": [9.44, 2.25, 1.43], "O69": [3.13, 8.55, 2.16], "O70": [3.34, 10.92, 8.47], "O71": [6.35, 2.68, 4.02], "O74": [10.36, 3.48, 6.86], "O76": [5.51, 7.68, 3.76], "O77": [4.17, 3.91, 7.32], "O78": [1.27, 10.8, 3.02], "O81": [9.87, 1.58, 4.13], "O83": [7.35, 6.91, 0.46], "O84": [0.47, 0.74, 9.83], "O85": [4.43, 5.08, 4.83], "O86": [0.66, 9.47, 8.09], "O87": [6.83, 5.2, 2.97], "O88": [1.81, 5.35, 8.44], "O90": [-0.37, 4.31, 4.19], "Zn92": [4.36, 10.25, 10.1], "Zn94": [7.36, 7.08, 3.63], "Zn95": [10.62, 5.23, 6.24], "Zn96": [1.47, 2.39, 10.84], "Zn97": [7.34, 2.63, 8.02], "Zn100": [3.0, 4.08, 5.81], "Zn101": [6.09, 1.22, 5.26], "Zn102": [0.7, 10.26, 6.27], "Zn103": [4.68, 1.96, 1.98], "Zn105": [2.09, 6.71, 4.17], "Au106": [8.58, 4.57, 3.74]}}, {"charge": "0", "unpaired_electrons": 1, "carriers": "on or beside the defect", "formation_energy_in_r2scan_ev": 1.95, "bonds_of_the_added_Au": "O at 2.31, O at 2.42, Zn at 2.66, Ga at 2.74, Zn at 2.75 Å", "atoms_with_most_spin": [{"atom": "Au106", "spin": 0.32}, {"atom": "O90", "spin": 0.17, "from_the_added_atom_angstrom": 2.4, "bonds": "Ga at 1.88, Ga at 1.96, Zn at 2.13, Au at 2.42 Å"}, {"atom": "Zn95", "spin": 0.1, "from_the_added_atom_angstrom": 2.7, "bonds": "O at 1.88, O at 2.00, O at 2.01, Au at 2.66 Å"}], "other_minima": [{"uncorrected_energy_over_this_in_hse06_ev": -0.45, "unpaired_electrons": 1, "carriers": "some spread over the cell"}], "unpaired_electrons_tried_in_either_method": [1], "starts": {"HSE06": 2, "r²SCAN": 19}, "largest_force_ev_per_angstrom": 0.018, "relaxed_positions_of_atoms_that_moved_over_0.15_angstrom": {"Ga1": [2.0, 8.24, 0.7], "Ga3": [10.84, 1.08, 2.56], "Ga5": [3.1, 0.89, 4.89], "Ga8": [0.07, 5.5, 2.79], "Ga12": [4.71, 6.86, 5.13], "In20": [1.76, 6.91, 7.08], "In22": [9.33, 7.37, 0.72], "In23": [0.27, 2.2, 8.14], "In24": [10.73, 9.19, 3.04], "In25": [7.48, 9.94, 2.56], "In28": [2.96, 10.77, 1.94], "O31": [7.42, 0.16, 4.1], "O34": [10.99, 7.15, 3.88], "O35": [5.99, 9.16, 1.44], "O36": [6.33, 10.56, 9.6], "O39": [7.41, 0.45, 1.2], "O40": [4.78, 8.38, 10.28], "O41": [3.1, 7.72, 5.43], "O44": [2.57, 4.03, 10.7], "O46": [4.42, 1.25, 6.17], "O47": [8.65, 8.23, 2.66], "O48": [10.82, 3.44, 9.96], "O53": [2.5, 10.45, 5.66], "O56": [8.97, 9.28, 10.35], "O57": [1.63, 5.43, 5.61], "O58": [1.45, 1.98, 1.76], "O60": [9.76, -0.33, 1.94], "O63": [0.27, 8.27, 1.12], "O65": [2.36, 9.93, 10.82], "O66": [9.46, 2.31, 1.47], "O69": [3.14, 8.59, 2.12], "O70": [3.34, 10.92, 8.46], "O71": [6.43, 2.72, 4.08], "O74": [10.42, 3.46, 6.77], "O76": [5.5, 7.68, 3.72], "O77": [4.14, 3.88, 7.29], "O78": [1.24, 10.78, 3.05], "O81": [9.85, 1.5, 4.12], "O83": [7.38, 6.87, 0.34], "O85": [4.48, 5.07, 4.86], "O86": [0.67, 9.47, 8.06], "O87": [6.88, 5.18, 2.95], "O88": [1.78, 5.32, 8.41], "O90": [0.09, 3.9, 3.78], "Zn92": [4.37, 10.28, 10.1], "Zn94": [7.37, 7.02, 3.58], "Zn95": [10.54, 5.23, 6.14], "Zn96": [1.53, 2.37, 10.79], "Zn97": [7.34, 2.66, 8.04], "Zn99": [2.01, 3.41, 3.03], "Zn101": [6.13, 1.24, 5.28], "Zn102": [0.72, 10.24, 6.23], "Zn103": [4.63, 1.98, 1.99], "Zn105": [2.07, 6.73, 4.11], "Au106": [8.69, 4.72, 4.3]}}, {"charge": "−1", "unpaired_electrons": 0, "carriers": "on or beside the defect", "formation_energy_in_r2scan_ev": 3.25, "correction_included_in_hse06_ev": -0.18, "bonds_of_the_added_Au": "O at 2.41, Zn at 2.48, Zn at 2.64, Ga at 2.69 Å", "unpaired_electrons_tried_in_either_method": [0], "starts": {"HSE06": 1, "r²SCAN": 13}, "largest_force_ev_per_angstrom": 0.031, "relaxed_positions_of_atoms_that_moved_over_0.15_angstrom": {"Ga1": [1.98, 8.27, 0.72], "Ga3": [10.83, 1.1, 2.56], "Ga5": [3.12, 0.85, 4.92], "Ga8": [0.04, 5.38, 2.86], "Ga11": [4.81, 7.88, 1.96], "Ga12": [4.68, 6.84, 5.12], "Ga13": [1.62, 10.49, 9.21], "In20": [1.72, 6.88, 7.08], "In22": [9.33, 7.35, 0.75], "In23": [0.28, 2.18, 8.1], "In24": [10.72, 9.18, 3.06], "In25": [7.47, 9.94, 2.58], "In28": [2.84, 10.9, 1.9], "In30": [6.47, 5.05, 0.83], "O31": [7.41, 0.15, 4.14], "O34": [10.98, 7.15, 3.85], "O35": [6.02, 9.13, 1.43], "O39": [7.41, 0.47, 1.24], "O40": [4.79, 8.41, 10.23], "O41": [3.08, 7.7, 5.44], "O46": [4.44, 1.23, 6.19], "O47": [8.63, 8.23, 2.62], "O53": [2.52, 10.42, 5.69], "O56": [8.97, 9.28, 10.35], "O57": [1.57, 5.42, 5.58], "O58": [1.55, 1.78, 1.64], "O60": [9.77, -0.32, 1.94], "O62": [1.93, 5.55, 2.6], "O63": [0.25, 8.33, 1.1], "O65": [2.35, 9.96, 10.82], "O66": [9.49, 2.3, 1.46], "O69": [3.12, 8.67, 2.1], "O70": [3.34, 10.92, 8.47], "O71": [6.39, 2.69, 4.03], "O73": [7.8, 7.7, 5.31], "O74": [10.5, 3.45, 6.73], "O76": [5.45, 7.66, 3.7], "O77": [4.12, 3.9, 7.29], "O78": [1.2, 10.81, 3.15], "O81": [9.78, 1.51, 4.11], "O83": [7.4, 6.83, 0.25], "O85": [4.46, 5.04, 4.86], "O86": [0.69, 9.45, 8.05], "O87": [6.82, 5.2, 2.9], "O88": [1.76, 5.31, 8.42], "O90": [0.32, 3.65, 3.53], "Zn92": [4.37, 10.31, 10.14], "Zn93": [3.2, 5.14, 1.22], "Zn94": [7.33, 7.02, 3.57], "Zn95": [10.45, 5.24, 6.11], "Zn96": [1.57, 2.35, 10.71], "Zn101": [6.14, 1.25, 5.3], "Zn102": [0.72, 10.21, 6.2], "Zn103": [4.74, 1.94, 2.06], "Zn104": [8.2, 5.81, 9.1], "Zn105": [2.03, 6.74, 4.1], "Au106": [8.67, 4.91, 4.42]}}]}